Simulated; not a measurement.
{"material": "β-AlGaO₃/β-Al₀.₇₅Ga₁.₂₅O₃ on β-Ga₂O₃(−201)", "family": "junctions of β-Ga₂O₃'s alloys", "design": {"substrate": "beta-Ga2O3", "face": "-201", "first": "beta-AlGaO3", "second": "beta-Al0.75Ga1.25O3"}, "junction": "β-AlGaO₃/β-Al₀.₇₅Ga₁.₂₅O₃ on β-Ga₂O₃(−201)", "structure": "β-gallia", "substrate": "β-Ga₂O₃", "face": "(−201)", "method": {"program": "dft", "version": "0.2.0 for most permittivities and relaxations of superlattices", "settings": "PAW at 520 eV. Each layer is relaxed in r²SCAN as a strained bulk crystal. Its band edges are those of a dielectric-dependent hybrid, which is PBE0 with its share of exact exchange set once to the inverse of the layer's electronic permittivity in r²SCAN. r²SCAN adds the shifts from a finer k-mesh and from spin–orbit coupling. The potentials at the atoms of an r²SCAN superlattice line up the two layers, whose middles are held while the interfaces relax, and the barriers are the mean of its two interfaces'."}, "check_against_measurements": {"summary": "The barrier for electrons was compared with 10 measured junctions of β-(Al,Ga)₂O₃ on β-Ga₂O₃ (Bhuiyan et al., 2020, 2021 and 2023; Wakabayashi et al., 2018), each a valence offset from photoemission plus measured gaps, with up to 52% Al, which was rounded to eighths. Its mean error was 0.07 eV in a value and 0.12 eV in a change between two junctions, but nine of the ten come from one laboratory and are uncertain by 0.15 to 0.2 eV, and four are on (100), which isn't offered here since its calculated value depends by up to 0.2 eV on where the alloy's cell is cut. The barrier for holes, on which the type of alignment rests, failed its check, and the face's effect, alloys with In or more Al, other substrates and the gaps are unchecked.", "properties": {"barrier for electrons": {"bar": "met", "least_change_taken_as_resolved": "0.2 eV"}}, "failed": {"barrier for holes": "an error in a change of 0.133 eV, against a bar of 0.06 and 0.125 for predicting no change"}}, "warnings": "An alloy is one small ordered cell, the interfaces are undoped, and the atoms don't vibrate. Whether a layer could be grown, or would relax its strain, separate or take another structure, is untested.", "definitions": "The barrier for electrons is the second layer's conduction edge less the first's, and that for holes is the first's valence edge less the second's. Of the four methods, the last is the result, and the only one that the check against measurements speaks of. The substrate only sets the lattice in the plane. Strain is positive under tension, against a lattice that in an alloy is interpolated linearly between calculated ones.", "barriers_from_the_first_layer_into_the_second_eV": {"r²SCAN": {"electrons": -0.243, "holes": 0.001}, "HSE06": {"electrons": -0.228, "holes": -0.007}, "dielectric-dependent hybrid": {"electrons": -0.26, "holes": -0.063}, "that hybrid with spin–orbit coupling": {"electrons": -0.26, "holes": -0.062}}, "calculated_alignment": "between straddling and staggered, as one barrier is under 0.1 eV", "layers": [{"material": "β-AlGaO₃", "is_an_ordered_model_of_an_alloy": true, "strains_along_the_cell_vectors_in_the_plane_percent": [1.9, 2.19], "principal_strains_in_the_plane_percent": [1.9, 2.19], "strain_along_the_growth_percent": -1.43, "mean_bonds_A": {"Al–O": 1.955, "Ga–O in tetrahedra": 1.854}, "electronic_permittivity_r2scan": 3.38, "share_of_exact_exchange": 0.296, "orbitals_of_the_edges_r2scan": {"valence": {"O 2p": 0.984, "Ga 3d": 0.009}, "conduction": {"O 2s": 0.307, "O 2p": 0.055, "Al 3s": 0.213, "Ga 4s": 0.422}}, "gap_eV": {"r²SCAN": 3.721, "HSE06": 4.841, "dielectric-dependent hybrid": 6.053, "that hybrid with spin–orbit coupling": 6.054}, "structure_before_relaxing_A": {"symbols": ["O", "O", "O", "O", "O", "O", "O", "O", "O", "O", "O", "O", "Al", "Al", "Al", "Al", "Ga", "Ga", "Ga", "Ga"], "cell": [[14.736743, 0.0, 0.0], [0.0, 3.039, 0.0], [3.330335, 0.0, 4.558076]], "positions": [[3.272139, 0.0, 0.989102], [10.640511, 1.5195, 0.989102], [13.037854, 0.0, 1.002777], [5.669483, 1.5195, 1.002777], [8.191964, 0.0, 1.20789], [15.560335, 1.5195, 1.20789], [9.875115, 0.0, 3.350186], [2.506743, 1.5195, 3.350186], [5.029224, 0.0, 3.555299], [12.397596, 1.5195, 3.555299], [14.794939, 0.0, 3.568973], [7.426567, 1.5195, 3.568973], [5.030475, 0.0, 0.027348], [12.398847, 1.5195, 0.027348], [13.036604, 0.0, 4.530727], [5.668232, 1.5195, 4.530727], [14.692616, 0.0, 1.754859], [7.324244, 1.5195, 1.754859], [3.374463, 0.0, 2.803217], [10.742835, 1.5195, 2.803217]]}, "structure_after_relaxing_A": {"symbols": ["O", "O", "O", "O", "O", "O", "O", "O", "O", "O", "O", "O", "Al", "Al", "Al", "Al", "Ga", "Ga", "Ga", "Ga"], "cell": [[14.736743, 0.0, 0.0], [0.0, 3.039, 0.0], [3.449676, 0.0, 4.547527]], "positions": [[3.325463, -0.0, 0.968839], [10.693835, 1.5195, 0.968839], [13.058429, -0.0, 0.946653], [5.690057, 1.5195, 0.946653], [8.270512, -0.0, 1.162664], [15.638884, 1.5195, 1.162664], [9.915907, -0.0, 3.384862], [2.547535, 1.5195, 3.384862], [5.12799, -0.0, 3.600874], [12.496362, 1.5195, 3.600874], [14.860956, -0.0, 3.578687], [7.492584, 1.5195, 3.578687], [5.008453, -0.0, 0.016292], [12.376825, 1.5195, 0.016292], [13.177966, -0.0, 4.531235], [5.809594, 1.5195, 4.531235], [14.737211, -0.0, 1.708095], [7.368839, 1.5195, 1.708095], [3.449208, -0.0, 2.839431], [10.81758, 1.5195, 2.839431]]}}, {"material": "β-Al₀.₇₅Ga₁.₂₅O₃", "is_an_ordered_model_of_an_alloy": true, "strains_along_the_cell_vectors_in_the_plane_percent": [1.42, 1.6], "principal_strains_in_the_plane_percent": [1.42, 1.6], "strain_along_the_growth_percent": -1.12, "mean_bonds_A": {"Al–O": 1.952, "Ga–O": 2.003, "Ga–O in tetrahedra": 1.851}, "electronic_permittivity_r2scan": 3.48, "share_of_exact_exchange": 0.288, "orbitals_of_the_edges_r2scan": {"valence": {"O 2p": 0.984, "Ga 3d": 0.01}, "conduction": {"O 2s": 0.306, "O 2p": 0.051, "Al 3s": 0.138, "Ga 4s": 0.497, "Ga 4p": 0.007}}, "gap_eV": {"r²SCAN": 3.48, "HSE06": 4.606, "dielectric-dependent hybrid": 5.731, "that hybrid with spin–orbit coupling": 5.731}, "structure_before_relaxing_A": {"symbols": ["O", "O", "O", "O", "O", "O", "O", "O", "O", "O", "O", "O", "Al", "Al", "Al", "Ga", "Ga", "Ga", "Ga", "Ga"], "cell": [[14.736743, 0.0, 0.0], [0.0, 3.039, 0.0], [3.354943, 0.0, 4.591424]], "positions": [[3.277479, 0.0, 0.996339], [10.645851, 1.5195, 0.996339], [13.043268, 0.0, 1.010113], [5.674897, 1.5195, 1.010113], [8.198485, 0.0, 1.216727], [15.566856, 1.5195, 1.216727], [9.893202, 0.0, 3.374697], [2.52483, 1.5195, 3.374697], [5.048419, 0.0, 3.581311], [12.41679, 1.5195, 3.581311], [14.814208, 0.0, 3.595085], [7.445836, 1.5195, 3.595085], [5.030622, 0.0, 0.027549], [12.398994, 1.5195, 0.027549], [13.061064, 0.0, 4.563876], [5.692693, 1.5195, 4.563876], [14.70209, 0.0, 1.767698], [7.333718, 1.5195, 1.767698], [3.389597, 0.0, 2.823726], [10.757969, 1.5195, 2.823726]]}, "structure_after_relaxing_A": {"symbols": ["O", "O", "O", "O", "O", "O", "O", "O", "O", "O", "O", "O", "Al", "Al", "Al", "Ga", "Ga", "Ga", "Ga", "Ga"], "cell": [[14.736743, 0.0, 0.0], [0.0, 3.039, 0.0], [3.445136, 0.0, 4.581232]], "positions": [[3.366894, 0.0, 0.989491], [10.685802, 1.5195, 0.977762], [13.026165, -0.0, 0.95332], [5.727219, 1.5195, 0.944212], [8.285823, -0.0, 1.168453], [15.57376, 1.5195, 1.206812], [9.942238, 0.0, 3.404323], [2.515341, 1.5195, 3.410379], [5.099283, 0.0, 3.573707], [12.503908, 1.5195, 3.625281], [14.843493, 0.0, 3.618085], [7.559053, 1.5195, 3.590447], [5.052019, 0.0, 0.01432], [12.354915, 1.5195, 0.018298], [13.170861, 0.0, 4.571819], [5.798531, 1.5195, 4.563366], [14.681985, -0.0, 1.752213], [7.394393, 1.5195, 1.723624], [3.406225, 0.0, 2.856964], [10.83089, 1.5195, 2.849446]]}}], "superlattice": {"thicknesses_A": {"β-Al₀.₇₅Ga₁.₂₅O₃": 13.7, "β-AlGaO₃": 13.6}, "atoms_held": [1, 4, 7, 10, 13, 16, 19, 22, 25, 28, 31, 34, 37, 40, 43, 46, 49, 52, 55, 58, 61, 64, 67, 70, 73, 76, 79, 82, 85, 88, 91, 94, 97, 100, 103, 106, 109, 112, 115, 118], "structure_before_relaxing_A": {"symbols": ["O", "O", "O", "O", "O", "O", "O", "O", "O", "O", "O", "O", "O", "O", "O", "O", "O", "O", "O", "O", "O", "O", "O", "O", "O", "O", "O", "O", "O", "O", "O", "O", "O", "O", "O", "O", "Al", "Al", "Al", "Al", "Al", "Al", "Al", "Al", "Al", "Ga", "Ga", "Ga", "Ga", "Ga", "Ga", "Ga", "Ga", "Ga", "Ga", "Ga", "Ga", "Ga", "Ga", "Ga", "O", "O", "O", "O", "O", "O", "O", "O", "O", "O", "O", "O", "O", "O", "O", "O", "O", "O", "O", "O", "O", "O", "O", "O", "O", "O", "O", "O", "O", "O", "O", "O", "O", "O", "O", "O", "Al", "Al", "Al", "Al", "Al", "Al", "Al", "Al", "Al", "Al", "Al", "Al", "Ga", "Ga", "Ga", "Ga", "Ga", "Ga", "Ga", "Ga", "Ga", "Ga", "Ga", "Ga"], "cell": [[14.736743, 0.0, 0.0], [0.0, 3.039, 0.0], [5.947693, 0.0, 27.386277]], "positions": [[3.366894, 0.0, 0.989491], [6.81203, 0.0, 5.570723], [10.257166, 0.0, 10.151955], [10.685802, 1.5195, 0.977762], [14.130938, 1.5195, 5.558994], [2.839331, 1.5195, 10.140226], [13.026165, 0.0, 0.95332], [1.734558, 0.0, 5.534552], [5.179694, 0.0, 10.115784], [5.727219, 1.5195, 0.944212], [9.172355, 1.5195, 5.525444], [12.617491, 1.5195, 10.106676], [8.285823, 0.0, 1.168453], [11.730959, 0.0, 5.749685], [15.176095, 0.0, 10.330917], [0.837017, 1.5195, 1.206812], [4.282153, 1.5195, 5.788044], [7.727289, 1.5195, 10.369276], [9.942238, 0.0, 3.404323], [13.387374, 0.0, 7.985555], [16.83251, 0.0, 12.566787], [2.515341, 1.5195, 3.410379], [5.960477, 1.5195, 7.991611], [9.405613, 1.5195, 12.572843], [5.099283, 0.0, 3.573707], [8.544419, 0.0, 8.154939], [11.989555, 0.0, 12.736171], [12.503908, 1.5195, 3.625281], [15.949044, 1.5195, 8.206513], [4.657437, 1.5195, 12.787745], [14.843493, 0.0, 3.618085], [3.551886, 0.0, 8.199317], [6.997022, 0.0, 12.780549], [7.559053, 1.5195, 3.590447], [11.004189, 1.5195, 8.171679], [14.449325, 1.5195, 12.752911], [5.052019, 0.0, 0.01432], [8.497155, 0.0, 4.595552], [11.942291, 0.0, 9.176784], [12.354915, 1.5195, 0.018298], [1.063308, 1.5195, 4.59953], [4.508444, 1.5195, 9.180762], [13.170861, 0.0, 4.571819], [16.615997, 0.0, 9.153051], [5.32439, 0.0, 13.734283], [5.798531, 1.5195, 4.563366], [9.243667, 1.5195, 9.144598], [12.688803, 1.5195, 13.72583], [14.681985, 0.0, 1.752213], [3.390378, 0.0, 6.333445], [6.835514, 0.0, 10.914677], [7.394393, 1.5195, 1.723624], [10.839529, 1.5195, 6.304856], [14.284665, 1.5195, 10.886088], [3.406225, 0.0, 2.856964], [6.851361, 0.0, 7.438196], [10.296497, 0.0, 12.019428], [10.83089, 1.5195, 2.849446], [14.276026, 1.5195, 7.430678], [2.984419, 1.5195, 12.01191], [13.660871, 0.0, 14.712535], [17.110547, 0.0, 19.260062], [5.82348, 0.0, 23.807589], [6.2925, 1.5195, 14.712535], [9.742176, 1.5195, 19.260062], [13.191852, 1.5195, 23.807589], [8.657094, 0.0, 14.690349], [12.10677, 0.0, 19.237876], [15.556446, 0.0, 23.785403], [16.025465, 1.5195, 14.690349], [4.738398, 1.5195, 19.237876], [8.188074, 1.5195, 23.785403], [3.869177, 0.0, 14.90636], [7.318853, 0.0, 19.453887], [10.768529, 0.0, 24.001414], [11.237549, 1.5195, 14.90636], [14.687225, 1.5195, 19.453887], [18.136901, 1.5195, 24.001414], [5.514572, 0.0, 17.128558], [8.964248, 0.0, 21.676085], [12.413924, 0.0, 26.223612], [12.882943, 1.5195, 17.128558], [16.332619, 1.5195, 21.676085], [19.782295, 1.5195, 26.223612], [15.463398, 0.0, 17.34457], [18.913074, 0.0, 21.892097], [7.626007, 0.0, 26.439624], [8.095027, 1.5195, 17.34457], [11.544703, 1.5195, 21.892097], [14.994379, 1.5195, 26.439624], [10.459621, 0.0, 17.322383], [13.909297, 0.0, 21.86991], [17.358973, 0.0, 26.417437], [17.827992, 1.5195, 17.322383], [6.540925, 1.5195, 21.86991], [9.990601, 1.5195, 26.417437], [15.343861, 0.0, 13.759988], [4.056794, 0.0, 18.307515], [7.50647, 0.0, 22.855042], [7.97549, 1.5195, 13.759988], [11.425166, 1.5195, 18.307515], [14.874842, 1.5195, 22.855042], [8.776631, 0.0, 18.274931], [12.226307, 0.0, 22.822458], [15.675983, 0.0, 27.369985], [16.145002, 1.5195, 18.274931], [19.594678, 1.5195, 22.822458], [8.307611, 1.5195, 27.369985], [10.335876, 0.0, 15.451791], [13.785552, 0.0, 19.999318], [17.235228, 0.0, 24.546845], [17.704247, 1.5195, 15.451791], [6.41718, 1.5195, 19.999318], [9.866856, 1.5195, 24.546845], [13.784616, 0.0, 16.583127], [17.234292, 0.0, 21.130654], [5.947225, 0.0, 25.678181], [6.416245, 1.5195, 16.583127], [9.865921, 1.5195, 21.130654], [13.315597, 1.5195, 25.678181]]}, "structure_after_relaxing_A": {"symbols": ["O", "O", "O", "O", "O", "O", "O", "O", "O", "O", "O", "O", "O", "O", "O", "O", "O", "O", "O", "O", "O", "O", "O", "O", "O", "O", "O", "O", "O", "O", "O", "O", "O", "O", "O", "O", "Al", "Al", "Al", "Al", "Al", "Al", "Al", "Al", "Al", "Ga", "Ga", "Ga", "Ga", "Ga", "Ga", "Ga", "Ga", "Ga", "Ga", "Ga", "Ga", "Ga", "Ga", "Ga", "O", "O", "O", "O", "O", "O", "O", "O", "O", "O", "O", "O", "O", "O", "O", "O", "O", "O", "O", "O", "O", "O", "O", "O", "O", "O", "O", "O", "O", "O", "O", "O", "O", "O", "O", "O", "Al", "Al", "Al", "Al", "Al", "Al", "Al", "Al", "Al", "Al", "Al", "Al", "Ga", "Ga", "Ga", "Ga", "Ga", "Ga", "Ga", "Ga", "Ga", "Ga", "Ga", "Ga"], "cell": [[14.736743, 0.0, 0.0], [0.0, 3.039, 0.0], [5.947693, 0.0, 27.386277]], "positions": [[3.317003, -0.0, 0.980629], [6.81203, 0.0, 5.570723], [10.256338, 0.0, 10.149246], [10.698133, 1.5195, 0.976971], [14.130938, 1.5195, 5.558994], [2.838339, 1.5195, 10.137244], [13.058494, 0.0, 0.95708], [1.734558, 0.0, 5.534552], [5.177463, -0.0, 10.115067], [5.700295, 1.5195, 0.95661], [9.172355, 1.5195, 5.525444], [12.614716, 1.5195, 10.103172], [8.276974, -0.0, 1.166975], [11.730959, 0.0, 5.749685], [15.176037, 0.0, 10.326928], [0.898099, 1.5195, 1.181553], [4.282153, 1.5195, 5.788044], [7.726179, 1.5195, 10.366779], [9.939517, 0.0, 3.401218], [13.387374, 0.0, 7.985555], [16.833657, 0.0, 12.561422], [2.517664, 1.5195, 3.415736], [5.960477, 1.5195, 7.991611], [9.406894, 1.5195, 12.566261], [5.094889, 0.0, 3.569365], [8.544419, 0.0, 8.154939], [11.996225, 0.0, 12.726252], [12.501093, 1.5195, 3.627765], [15.949044, 1.5195, 8.206513], [4.654404, 1.5195, 12.784264], [14.849055, 0.0, 3.606048], [3.551886, 0.0, 8.199317], [6.994523, 0.0, 12.7752], [7.555527, 1.5195, 3.589164], [11.004189, 1.5195, 8.171679], [14.451689, 1.5195, 12.740235], [5.01412, -0.0, 0.032871], [8.497155, 0.0, 4.595552], [11.940117, 0.0, 9.173071], [12.377858, 1.5195, 0.024174], [1.063308, 1.5195, 4.59953], [4.507654, 1.5195, 9.177741], [13.170575, 0.0, 4.565058], [16.615997, 0.0, 9.153051], [5.321176, 0.0, 13.72812], [5.795692, 1.5195, 4.560611], [9.243667, 1.5195, 9.144598], [12.695408, 1.5195, 13.718251], [14.730839, 0.0, 1.731968], [3.390378, 0.0, 6.333445], [6.834617, 0.0, 10.909451], [7.382106, 1.5195, 1.72214], [10.839529, 1.5195, 6.304856], [14.282307, 1.5195, 10.875963], [3.400437, 0.0, 2.850035], [6.851361, 0.0, 7.438196], [10.300658, 0.0, 12.015688], [10.830406, 1.5195, 2.850261], [14.276026, 1.5195, 7.430678], [2.983651, 1.5195, 12.005861], [13.711901, 0.0, 14.721113], [17.110547, 0.0, 19.260062], [5.824444, -0.0, 23.809928], [6.280405, 1.5195, 14.713152], [9.742176, 1.5195, 19.260062], [13.192899, 1.5195, 23.810169], [8.625002, -0.0, 14.686089], [12.10677, 0.0, 19.237876], [15.558786, 0.0, 23.786047], [16.053437, 1.5195, 14.6772], [4.738398, 1.5195, 19.237876], [8.190893, 1.5195, 23.788935], [3.87847, 0.0, 14.90824], [7.318853, 0.0, 19.453887], [10.76828, -0.0, 24.0052], [11.17629, 1.5195, 14.930456], [14.687225, 1.5195, 19.453887], [18.137769, 1.5195, 24.003634], [5.517513, -0.0, 17.131642], [8.964248, 0.0, 21.676085], [12.413935, -0.0, 26.228454], [12.880756, 1.5195, 17.123017], [16.332619, 1.5195, 21.676085], [19.781389, 1.5195, 26.229613], [15.467642, -0.0, 17.348703], [18.913074, 0.0, 21.892097], [7.619733, -0.0, 26.449744], [8.097659, 1.5195, 17.342472], [11.544703, 1.5195, 21.892097], [14.997664, 1.5195, 26.44335], [10.454091, -0.0, 17.334082], [13.909297, 0.0, 21.86991], [17.361752, -0.0, 26.422718], [17.831436, 1.5195, 17.323791], [6.540925, 1.5195, 21.86991], [9.98884, 1.5195, 26.429973], [15.382874, 0.0, 13.741072], [4.056794, 0.0, 18.307515], [7.508869, -0.0, 22.858706], [7.952736, 1.5195, 13.753303], [11.425166, 1.5195, 18.307515], [14.875858, 1.5195, 22.857826], [8.776337, -0.0, 18.282196], [12.226307, 0.0, 22.822458], [15.679054, -0.0, 27.376546], [16.147762, 1.5195, 18.277747], [19.594678, 1.5195, 22.822458], [8.301201, 1.5195, 27.378025], [10.286799, -0.0, 15.471748], [13.785552, 0.0, 19.999318], [17.236277, -0.0, 24.552012], [17.717009, 1.5195, 15.45343], [6.41718, 1.5195, 19.999318], [9.869234, 1.5195, 24.557123], [13.790563, -0.0, 16.589986], [17.234292, 0.0, 21.130654], [5.943804, -0.0, 25.681818], [6.416899, 1.5195, 16.582101], [9.865921, 1.5195, 21.130654], [13.317055, 1.5195, 25.683638]]}}, "run_times": ["r²SCAN relaxation of a strained layer in the DFT code, 2 runs (20 atoms): 27 to 46 s each on 16 vCPUs (AMD EPYC, Intel Xeon).", "r²SCAN bands and permittivity of a strained layer in the DFT code, 2 runs (20 atoms): 119 to 166 s each on 16 vCPUs (AMD EPYC).", "r²SCAN, HSE06, dielectric-dependent hybrid and spin–orbit levels of a strained layer in the DFT code, 2 runs (20 atoms): 31 to 38 s each on 16 vCPUs (AMD EPYC).", "r²SCAN relaxation of the superlattice (120 atoms): 82 s on 16 vCPUs (Intel Xeon)."]}